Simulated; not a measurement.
{"formula": "TiMnRuAl", "space_group": "F-43m", "property": "magnetic moments under pressure", "method": {"name": "r²SCAN, from cells of slightly less and more volume with the shape and atoms relaxed, at 0 K", "program": "dft", "known_error": "In our tests of r²SCAN on three strongly magnetic metals, the net moment's fall with pressure was within 12% of the measured one in two of them, but three times too small in YFe₂, and in 29 crystals whose d ln m/d ln V was 1 or more, another meta-GGA found no magnetic order in half, and typically differed by a factor of two in the rest."}, "notes": ["The remaining notes are on the crystal's structure and ground state.", "r²SCAN can give a metal moments that are too large, or that the real one lacks, and can choose the wrong order."], "caution": "The crystal's structure or ground state is in some doubt; see the notes after the results.", "structure": {"cell": {"a": 6.07}, "sites": [["Ti", "4a", 0, 0, 0], ["Mn", "4c", 0.25, 0.25, 0.25], ["Ru", "4d", 0.75, 0.75, 0.75], ["Al", "4b", 0.5, 0.5, 0.5]], "relaxed_in": "r²SCAN", "starting_structure": "a calculated one from the Open Quantum Materials Database"}, "values": {"log_moment_slope_with_log_volume": 1.95, "hydrostatic_bulk_modulus_GPa": 139}, "ground_state": {"method": "r²SCAN", "program": "dft", "energy_above_hull_meV_per_atom": 16, "magnetic_order": "antiferromagnetic"}, "notes_on_the_results": {"notes": ["With 2% less and more volume (steps of 0.02 in ln V), and the shape and atoms relaxed, in the same magnetic order, the pressure changes by +2.94 and −2.61 GPa, which is a bulk modulus of 139 GPa.", "The integral of the spin density's size, which is 1.05 μB per atom, changes by −4.00% when squeezed and by +3.79% when stretched, so d ln m/d ln V is 1.95.", "The remaining notes are on the crystal's structure and ground state.", "In its magnetic order, a distortion shifts atoms by up to 0.02 Å, which is averaged out in the structure that is given."]}, "run_times": {"this_property": ["r²SCAN relaxation in a fixed cell, 5 runs (16 atoms, 432 k-points, spin-polarised): from 31 s (2 steps) to 46 s (4 steps) on 16 vCPUs, summing to 3.1 min."]}}